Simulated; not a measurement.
{"formula": "Au10Ga2Bi", "space_group": "P-1", "property": "Bader charges", "method": {"name": "r²SCAN, with Bader's analysis of the density", "program": "our DFT code", "known_error": "In our tests on over 100 crystals, our DFT code's and VASP's mean charges of an element differed by 0.01 e in the median, and by about 0.3 e at most, in perchlorates, where our DFT code's match a calculation with all the electrons."}, "notes": ["Sites are numbered by element in the order of the structure's list, and are given only where an element's atoms differ by 0.05 e or more.", "A Bader charge is not an oxidation state: in a salt it's usually smaller, and in an alloy it also counts how the atoms share the space.", "Our own script averages the atoms' charges, and gives any maximum of the density on a bond between two like atoms of a non-metal or metalloid to those atoms.", "Electrons between the atoms, as in an electride, count as an atom's unless the density has a maximum there.", "The values leave out spin–orbit coupling."], "structure": {"cell": {"a": 6.196, "b": 6.782, "c": 6.779, "alpha": 79.55, "beta": 69.35, "gamma": 69.88}, "sites": [["Au", "1a", 0, 0, 0], ["Au", "1d", 0.5, 0, 0], ["Au", "2i", 0.0897, 0.1539, 0.3426], ["Au", "2i", 0.2631, 0.7172, 0.2511], ["Au", "2i", 0.3339, 0.1684, 0.6408], ["Au", "2i", 0.4279, 0.703, 0.8049], ["Ga", "1g", 0, 0.5, 0.5], ["Ga", "1h", 0.5, 0.5, 0.5], ["Bi", "1c", 0, 0.5, 0]], "relaxed_in": "r²SCAN", "starting_structure": "a calculated one from the Alexandria database"}, "values": {"mean_charges_e": {"Au": -0.22, "Ga": 0.75, "Bi": 0.69}, "charges_of_unlike_sites_e": {"Au1": -0.11, "Au2": -0.1, "Au3": -0.22, "Au4": -0.3, "Au5": -0.25, "Au6": -0.23}, "mean_basin_volumes_Å3": {"Au": 20.0, "Ga": 12.5, "Bi": 24.5}}, "ground_state": {"method": "r²SCAN", "program": "our DFT code", "energy_above_hull_meV_per_atom": 75, "magnetic_order": "none"}, "run_times": {"this_property": ["Our DFT code, r²SCAN single point with Bader charges (13 atoms, 378 k-points): 30 s on 16 vCPUs (AMD EPYC)."]}}